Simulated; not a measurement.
{"formula": "HfZn2", "space_group": "P6_3/mmc", "property": "magnetic ground state among collinear orders", "method": {"name": "r²SCAN", "program": "dft", "known_error": "On metals with no moment on V to Ni or in an f shell in our tests, it told rightly whether a magnet has a net moment or is an antiferromagnet in 4 of 7, gave moments to 7 of 18 that have no magnetic order, and made weak magnets' moments several times too large. Its competing phases and elements may have used any of our builds. Put on one zero, their energies agreed within 0.13 meV per atom in nine of ten, but about one magnetic run in fifty ended in another state."}, "notes": ["The moments are spins alone, and a site's is that within a sphere whose radius is about 0.4 of its atom's shortest bond.", "A label such as Hf1 counts that element's sites, in the structure's order.", "The values with spin–orbit coupling rest on a further run, with no atom moved and the spins started along c. All the others leave it out.", "r²SCAN can give a metal moments that are too large, or that the real one lacks, and can choose the wrong order."], "caution": "Some of these results are doubtful; see the notes after them.", "structure": {"cell": {"a": 5.163, "c": 16.761}, "sites": [["Hf", "4e", 0, 0, 0.0921], ["Hf", "4f", "1/3", "2/3", 0.1562], ["Zn", "4f", "1/3", "2/3", 0.627], ["Zn", "6g", 0.5, 0, 0], ["Zn", "6h", 0.8384, 0.6768, 0.25]], "relaxed_in": "r²SCAN", "starting_structure": "a calculated one from the Materials Project"}, "values": {"magnetic_order": "ferromagnetic", "kind_of_order_is_decided_in_this_method": true, "net_moment_μB_per_formula_unit": 1.02, "magnetisation_T": 0.25, "site_moments_μB": {"Hf1": 0.61, "Hf2": 0.59}, "spin_polarisation_at_fermi_level_percent": -12, "with_spin_orbit": {"sizes_of_spin_moments_μB": {"Hf": 0.62}, "net_spin_moment_μB_per_formula_unit": 1.08}, "without_it_on_the_same_k_points": {"sizes_of_spin_moments_μB": {"Hf": 0.63}, "net_spin_moment_μB_per_formula_unit": 1.09}, "list_of_orders": [{"order": "parallel spins", "energy_meV_per_magnetic_atom": 0}, {"order": "spins opposed in none of the Hf1–Hf1 pairs at 3.09 Å, all of the Hf2–Hf2 pairs at 3.15 Å, none of the Hf1–Hf2 pairs at 3.17 Å and none of the Hf2–Hf2 pairs at 6.02 Å", "energy_meV_per_magnetic_atom": 22}, {"order": "spins opposed in none of the Hf1–Hf1 pairs at 3.09 Å, none of the Hf2–Hf2 pairs at 3.15 Å, 1/3 of the Hf1–Hf2 pairs at 3.17 Å and 2/3 of the Hf2–Hf2 pairs at 6.02 Å (0.3 to 0.6 μB on Hf)", "energy_meV_per_magnetic_atom": 26}, {"order": "spins opposed in all of the Hf1–Hf1 pairs at 3.09 Å, none of the Hf2–Hf2 pairs at 3.15 Å, none of the Hf1–Hf2 pairs at 3.17 Å and all of the Hf2–Hf2 pairs at 6.02 Å", "energy_meV_per_magnetic_atom": 29}]}, "ground_state": {"method": "r²SCAN", "program": "dft", "energy_above_hull_meV_per_atom": 0}, "notes_on_the_results": {"notes": ["By their coarse meshes of k-points, the list's energies can be several meV off.", "The polarisation is averaged over about 0.1 eV, and is negative since it favours the minority spin.", "This is the lowest state found from 18 collinear starts. The list's distances and energies, per Hf, are from rougher runs with fewer k-points, on the structure relaxed from parallel spins. With the two compared states relaxed and with the full k-points, the best other state lies 22 meV per Hf higher. The list leaves out further states, from +29 up."]}}